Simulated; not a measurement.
{"formula": "K3In2Bi2", "space_group": "Immm", "property": "plasma frequency and Fermi velocity", "method": {"name": "r²SCAN+rVV10", "program": "The DFT code and BoltzTraP2 26.3.1", "known_error": "In our tests on 28 metals, its plasma frequencies missed the measured ones by 13% in the median and were mostly too high, most of all in the magnets Fe and FeSn, at 1.7 and 2.6 times the measured."}, "notes": ["BoltzTraP2 interpolated the bands from 346 irreducible k-points. The sums over the Fermi surface are at 300 K, without spin–orbit coupling. The plasma frequency is Drude's, unscreened. All electrons are taken to have one mean free path λ, which isn't calculated. Correlations that make electrons heavier are left out."], "structure": {"cell": {"a": 4.669, "b": 5.462, "c": 21.366}, "sites": [["K", "2a", 0, 0, 0], ["K", "4j", 0.5, 0, 0.1846], ["In", "4i", 0, 0, 0.436], ["Bi", "4j", 0.5, 0, 0.3566]], "relaxed_in": "r²SCAN+rVV10", "starting_structure": "a calculated one from the Alexandria database"}, "values": {"plasma_frequency_eV": 1.77, "rms_fermi_velocity_1e5_m_per_s": 4.48, "resistivity_times_mean_free_path_1e-16_ohm_m2": 73.7, "lowest_plasma_frequency_eV": 0.82, "highest_plasma_frequency_eV": 2.36, "resistivity_times_mean_free_path_along_best_axis_1e-16_ohm_m2": 37.2, "resistivity_times_mean_free_path_along_worst_axis_1e-16_ohm_m2": 462}, "ground_state": {"method": "r²SCAN+rVV10", "program": "dft", "energy_above_hull_meV_per_atom": 32, "magnetic_order": "none"}, "notes_on_the_results": {"notes": ["The plasma frequency is 2.36 eV along b, 1.76 along a and 0.82 along c, with a root mean square of 1.77. On their own k-mesh, these sums have 0.23 states per eV and atom at the Fermi level.", "The resistivity times λ is 37.2 × 10⁻¹⁶ Ω m² along b, 86.0 along a and 462 along c, with a harmonic mean of 73.7."]}, "run_times": {"this_property": ["r²SCAN+rVV10 single point with band energies, 5 runs (7 atoms, 160 k-points): from 9 s (bands at 62 k-points) to 19 s (bands at 346 k-points) on 16 vCPUs (Intel Xeon), summing to 70 s.", "BoltzTraP2, band interpolation and Boltzmann transport, 3 runs (7 atoms, 2 bands): from 3 s (62 irreducible k-points) to 4 s (346 irreducible k-points) on 4 vCPUs (AMD EPYC), summing to 10 s.", "Together these used 19 vCPU-minutes."]}}